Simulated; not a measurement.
{"formula": "C14H20Se4", "space_group": "P2_1/c", "property": "Bader charges", "method": {"name": "r²SCAN+rVV10, with Bader's analysis of the density", "program": "our DFT code", "known_error": "In our tests on over 100 crystals, our DFT code's and VASP's mean charges of an element differed by 0.01 e in the median, and by about 0.3 e at most, in perchlorates, where our DFT code's match a calculation with all the electrons."}, "notes": ["Sites are numbered by element in the order of the structure's list, and are given only where an element's atoms differ by 0.05 e or more.", "A Bader charge is not an oxidation state: in a salt it's usually smaller, and in an alloy it also counts how the atoms share the space.", "Our own script averages the atoms' charges, and gives any maximum of the density on a bond between two like atoms of a non-metal or metalloid to those atoms.", "The remaining notes are on the crystal's structure and ground state.", "In a crystal of molecules, the gap in r²SCAN+rVV10 was typically 35 to 45% narrower than by G₀W₀ in our tests."], "structure": {"cell": {"a": 4.494, "b": 17.211, "c": 10.164, "beta": 89.75}, "sites": [["C", "4e", 0.0193, 0.1929, 0.5032], ["C", "4e", 0.0368, 0.0758, 0.3575], ["C", "4e", 0.0492, 0.533, 0.6932], ["C", "4e", 0.2179, 0.1319, 0.4416], ["C", "4e", 0.2337, 0.0202, 0.2788], ["C", "4e", 0.4535, 0.6622, 0.6986], ["C", "4e", 0.4115, 0.2041, 0.725], ["H", "4e", 0.0875, 0.7291, 0.0713], ["H", "4e", 0.0951, 0.0717, 0.7506], ["H", "4e", 0.1002, 0.6093, 0.2111], ["H", "4e", 0.0905, 0.0003, 0.8749], ["H", "4e", 0.1178, 0.5428, 0.08], ["H", "4e", 0.1508, 0.6684, 0.9323], ["H", "4e", 0.3363, 0.0997, 0.5183], ["H", "4e", 0.3711, 0.5147, 0.8455], ["H", "4e", 0.3872, 0.054, 0.2173], ["H", "4e", 0.3877, 0.1602, 0.3806], ["Se", "4e", 0.2386, 0.2299, 0.1093], ["Se", "4e", 0.2882, 0.6, 0.5754]], "relaxed_in": "r²SCAN+rVV10", "starting_structure": "a measured one from the Crystallography Open Database"}, "values": {"mean_charges_e": {"C": -0.15, "H": 0.02, "Se": 0.41}, "charges_of_unlike_sites_e": {"C1": -0.17, "C2": 0.02, "C3": -0.17, "C4": 0.04, "C5": 0.04, "C6": -0.41, "C7": -0.41, "H1": 0.07, "H2": 0.07, "H3": 0.01, "H4": 0.03, "H5": -0.01, "H6": 0.07, "H7": 0.0, "H8": 0.0, "H9": 0.01, "H10": 0.01}, "mean_basin_volumes_Å3": {"C": 10.2, "H": 6.6, "Se": 28.9}}, "ground_state": {"method": "r²SCAN+rVV10", "program": "our DFT code", "energy_above_hull_meV_per_atom": 239, "magnetic_order": "none"}, "notes_on_the_results": {"notes": ["The remaining notes are on the crystal's structure and ground state.", "Its volume ends 5% smaller than in the measured structure from which it began. The calculation leaves out thermal and zero-point expansion."]}, "run_times": {"this_property": ["Our DFT code, r²SCAN+rVV10 single point with Bader charges (76 atoms, 56 k-points): 57 s on 16 vCPUs (Intel Xeon)."]}}